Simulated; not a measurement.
{"formula": "Rb2Au2P2S6", "space_group": "C2/m", "property": "Mössbauer parameters", "of": {"nucleus": "197Au"}, "method": {"name": "r²SCAN+rVV10", "program": "dft", "known_error": "Those of linear gold(I) were 11 to 38% too small, and those of square-planar gold(III) up to 1.9 mm/s off, most of all where the measured one is near zero."}, "notes": ["Spin–orbit coupling is left out, which can move the gradients at and beside Au. In our tests it moved some heavy elements' by next to nothing, and Bi's in Bi₂Se₃ by over half.", "The remaining notes are on the crystal's structure and ground state.", "The gap in r²SCAN+rVV10 is typically 20 to 30% too narrow, by our tests."], "values": {"sites": {"Au": {"isomer_shift_mm_per_s": null, "quadrupole_splitting_mm_per_s": -5.55, "Vzz_1e21_V_per_m2": -52.3, "asymmetry": 0.06, "Vzz_axis": "towards a neighbouring S"}}}, "structure": {"cell": {"a": 12.083, "b": 6.899, "c": 7.879, "beta": 114.35}, "sites": [["Rb", "4i", 0.2042, 0, 0.7343], ["Au", "4g", 0, 0.244, 0], ["P", "4i", 0.4726, 0, 0.3446], ["S", "4i", 0.2937, 0, 0.2085], ["S", "8j", 0.0604, 0.2517, 0.3177]], "relaxed_in": "r²SCAN+rVV10", "starting_structure": "a calculated one from the Open Quantum Materials Database"}, "ground_state": {"method": "r²SCAN+rVV10", "program": "dft", "energy_above_hull_meV_per_atom": 0, "magnetic_order": "none"}, "notes_on_the_results": {"notes": ["The parameters are for atoms at rest. Velocities are for the γ ray of 77.3 keV. The splitting has the sign of eQVzz, for the ground level's tabulated quadrupole moment Q of +547 mb (Stone, IAEA, INDC(NDS)-0833, 2021).", "At Au the isomer shift comes out as +2.39 mm/s.", "By Löwdin's projections in the DFT code, Au's d orbitals hold 9.69 electrons, and dxy + dx²−y² − (dxz + dyz)/2 − dz² is +0.25, with z along the axis of Vzz. These counts move charge from anions to cations, so they compare only between sites with like neighbours, and to about 0.03 electron. A positive imbalance makes Vzz more positive, but uneven p orbitals, which aren't counted, often outweigh it.", "The isomer shift is against a source in Pt, from the density at the nucleus by a straight line that is fitted to the measured shifts of 12 sites. It misses those by nearly a fifth of their range, so the shift isn't given as a value."]}, "run_times": {"this_property": ["r²SCAN+rVV10 single point with electric field gradients (12 atoms, 144 k-points): 41 s on 4 vCPUs (Intel Xeon).", "r²SCAN+rVV10 single point (12 atoms, 144 k-points): 12 s on 16 vCPUs (AMD EPYC).", "Together these used 5.9 vCPU-minutes."]}}